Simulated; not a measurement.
{"formula": "KFeP2O7", "space_group": "P2_1/c", "property": "magnetic ground state among collinear orders", "method": {"name": "r²SCAN+U (U = 2.5 eV on Fe)", "program": "dft", "known_error": "On oxides and halides with a U in our tests, it told rightly whether a magnet has a net moment or is an antiferromagnet in 158 of 184, missed measured ordered moments by 0.3 μB on average, and gave an order to 10 of 11 that really have none. Its competing phases and elements may have used one too. Put on one zero, their energies agreed within 0.13 meV per atom in nine of ten, but about one magnetic run in fifty ended in another state."}, "notes": ["The moments are spins alone, and a site's is that within a sphere whose radius is about 0.4 of its atom's shortest bond.", "A label such as O1 counts that element's sites, in the structure's order.", "In our tests on oxides, the gap in r²SCAN with a U missed measured ones by 0.5 eV on average, and was about as often too wide as too narrow."], "caution": "Some of these results are doubtful; see the notes after them.", "values": {"magnetic_order": "antiferromagnetic", "kind_of_order_is_decided_in_this_method": true, "net_moment_μB_per_formula_unit": 0.0, "site_moments_μB": {"Fe": [4.06, -4.06], "O1": [0.06, -0.06], "O2": [0.06, -0.06], "O3": [0.07, -0.07], "O4": [0.06, -0.06], "O6": [0.06, -0.06], "O7": [0.06, -0.06]}, "list_of_orders": [{"order": "the ground state's order (spins opposed in none of the Fe–Fe pairs at 5.09 Å and all at 5.12 Å)", "energy_meV_per_magnetic_atom": -12.6}, {"order": "spins opposed in all of the Fe–Fe pairs at 5.09 Å and none at 5.12 Å", "energy_meV_per_magnetic_atom": -12.2}, {"order": "spins opposed in half of the Fe–Fe pairs at 5.09 Å and all at 5.12 Å", "energy_meV_per_magnetic_atom": -11.4}, {"order": "spins opposed in half of the Fe–Fe pairs at 5.09 Å and none at 5.12 Å", "energy_meV_per_magnetic_atom": -8.6}, {"order": "parallel spins", "energy_meV_per_magnetic_atom": 0}]}, "structure": {"cell": {"a": 7.361, "b": 10.065, "c": 8.238, "beta": 106.59}, "sites": [["K", "4e", 0.1758, 0.1776, 0.0539], ["Fe", "4e", 0.2355, 0.5993, 0.2607], ["P", "4e", 0.1333, 0.5967, 0.8304], ["P", "4e", 0.4426, 0.6381, 0.6918], ["O", "4e", 0.0025, 0.0065, 0.2218], ["O", "4e", 0.0798, 0.7341, 0.7538], ["O", "4e", 0.1428, 0.5911, 0.0141], ["O", "4e", 0.3206, 0.6074, 0.5144], ["O", "4e", 0.3421, 0.562, 0.8164], ["O", "4e", 0.3588, 0.0808, 0.7677], ["O", "4e", 0.4533, 0.7155, 0.2416]], "relaxed_in": "r²SCAN+U (U = 2.5 eV on Fe)", "starting_structure": "a measured one from the Crystallography Open Database"}, "ground_state": {"method": "r²SCAN+U", "program": "dft", "energy_above_hull_meV_per_atom": 0}, "notes_on_the_results": {"notes": ["By their coarse meshes of k-points, the list's energies can be several meV off.", "Spins are parallel out to 5.09 Å, and opposed in all of the Fe–Fe pairs at 5.12 Å and in all at 6.09 Å. The spins form alternating (1 0 −1) layers, 3.1 Å apart.", "This is the lowest state found from 14 collinear starts. The list's distances and energies, per Fe, are from rougher runs with fewer k-points, on the structure relaxed from parallel spins. With the full k-points, and relaxed only where that promised a gain, this state lies 12.6 meV per Fe below parallel spins. Relaxing this order promised next to no gain, so its structure is the one to which the parallel start relaxed. The list leaves out further states, from −8.2 up."]}}